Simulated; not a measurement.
{"formula": "K4GeO3(NH2)2", "space_group": "P2_1/c", "property": "Bader charges", "method": {"name": "r²SCAN, with Bader's analysis of the density", "program": "our DFT code", "known_error": "In our tests on over 100 crystals, our DFT code's and VASP's mean charges of an element differed by 0.01 e in the median, and by about 0.3 e at most, in perchlorates, where our DFT code's match a calculation with all the electrons."}, "notes": ["Sites are numbered by element in the order of the structure's list, and are given only where an element's atoms differ by 0.05 e or more.", "A Bader charge is not an oxidation state: in a salt it's usually smaller, and in an alloy it also counts how the atoms share the space.", "Our own script averages the atoms' charges, and gives any maximum of the density on a bond between two like atoms of a non-metal or metalloid to those atoms.", "The remaining notes are on the crystal's structure and ground state.", "The gap in r²SCAN is typically 20 to 30% too narrow, by our tests."], "values": {"mean_charges_e": {"K": 0.84, "Ge": 2.28, "O": -1.39, "N": -1.34, "H": 0.31}, "charges_of_unlike_sites_e": {"N1": -1.37, "N2": -1.32, "H1": 0.37, "H2": 0.26, "H3": 0.35, "H4": 0.25}, "mean_basin_volumes_Å3": {"K": 20.5, "Ge": 8.6, "O": 18.7, "N": 19.6, "H": 4.6}}, "structure": {"cell": {"a": 10.868, "b": 6.426, "c": 12.182, "beta": 105.73}, "sites": [["K", "4e", 0.0136, 0.1211, 0.3527], ["K", "4e", 0.1353, 0.1053, 0.1134], ["K", "4e", 0.3031, 0.6154, 0.1753], ["K", "4e", 0.352, 0.1858, 0.3995], ["Ge", "4e", 0.1981, 0.6936, 0.3999], ["O", "4e", 0.1072, 0.7334, 0.9925], ["O", "4e", 0.1565, 0.0516, 0.838], ["O", "4e", 0.1977, 0.6196, 0.7955], ["N", "4e", 0.3726, 0.6888, 0.492], ["N", "4e", 0.3991, 0.2261, 0.1644], ["H", "4e", 0.388, 0.554, 0.5389], ["H", "4e", 0.435, 0.0831, 0.1937], ["H", "4e", 0.4309, 0.678, 0.4391], ["H", "4e", 0.4807, 0.1879, 0.6736]], "relaxed_in": "r²SCAN", "starting_structure": "a calculated one from the Materials Project"}, "ground_state": {"method": "r²SCAN", "program": "our DFT code", "energy_above_hull_meV_per_atom": 1, "magnetic_order": "none"}, "run_times": {"this_property": ["Our DFT code, r²SCAN single point with Bader charges (56 atoms, 50 k-points): 32 s on 16 vCPUs (AMD EPYC)."]}}